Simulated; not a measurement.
{"formula": "MgPtIn4", "space_group": "I4/mcm", "property": "plasma frequency and Fermi velocity", "method": {"name": "r²SCAN", "program": "The DFT code and BoltzTraP2 26.3.1", "known_error": "In our tests on 28 metals, its plasma frequencies missed the measured ones by 13% in the median and were mostly too high, most of all in the magnets Fe and FeSn, at 1.7 and 2.6 times the measured."}, "notes": ["BoltzTraP2 interpolated the bands from 1330 irreducible k-points. The sums over the Fermi surface are at 300 K, without spin–orbit coupling. The plasma frequency is Drude's, unscreened. All electrons are taken to have one mean free path λ, which isn't calculated. Correlations that make electrons heavier are left out."], "caution": "The crystal's structure or ground state is in some doubt; see the notes after the results.", "values": {"plasma_frequency_eV": 4.83, "rms_fermi_velocity_1e5_m_per_s": 7.25, "resistivity_times_mean_free_path_1e-16_ohm_m2": 16.7, "lowest_plasma_frequency_eV": 3.99, "highest_plasma_frequency_eV": 6.18, "resistivity_times_mean_free_path_along_best_axis_1e-16_ohm_m2": 11.4, "resistivity_times_mean_free_path_along_worst_axis_1e-16_ohm_m2": 21.7}, "structure": {"cell": {"a": 6.956, "c": 10.961}, "sites": [["Mg", "4c", 0, 0, 0], ["Pt", "4a", 0, 0, 0.25], ["In", "16l", 0.154, 0.654, 0.1403]], "relaxed_in": "r²SCAN", "starting_structure": "a calculated one from the Alexandria database"}, "ground_state": {"method": "r²SCAN", "program": "dft", "energy_above_hull_meV_per_atom": 8, "magnetic_order": "none"}, "notes_on_the_results": {"notes": ["The plasma frequency is 3.99 eV in the ab plane and 6.18 along c, with a root mean square of 4.83. On their own k-mesh, these sums have 0.38 states per eV and atom at the Fermi level.", "The resistivity times λ is 21.7 × 10⁻¹⁶ Ω m² in the ab plane and 11.4 along c, with a harmonic mean of 16.7.", "The remaining notes are on the crystal's structure and ground state.", "Learned potentials relaxed some other structures of this formula and put them higher, and DFT didn't calculate them, so one may still be lower."]}, "run_times": {"this_property": ["r²SCAN single point with band energies (12 atoms, 200 k-points, bands at 40 k-points): 19 s on 4 vCPUs (AMD EPYC).", "r²SCAN single point with band energies, 8 runs (12 atoms, 200 k-points): from 13 s (bands at 84 k-points) to 39 s (bands at 1,330 k-points) on 16 vCPUs (AMD EPYC), summing to 3.6 min.", "BoltzTraP2, band interpolation and Boltzmann transport, 5 runs (12 atoms, 5 bands): from 4 s (40 irreducible k-points) to 16 s (1,330 irreducible k-points) on 4 vCPUs (AMD EPYC), summing to 46 s.", "Together these used 62 vCPU-minutes."]}}